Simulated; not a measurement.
{"material": "amorphous Hf₀.₇Mg₀.₃O₁.₇ on monolayer WSe₂", "family": "amorphous insulators on monolayer channels", "design": {"channel": "WSe2", "host": "Hf", "guest": "Mg", "share": 0.3, "nitrogen": 0}, "what": "one cell of amorphous Hf₀.₇Mg₀.₃O₁.₇", "formula": "Hf28Mg12O68", "method": "Quenched from the melt with the learned potential PET-MAD, which also gave the vibrations, and relaxed with its cell in r²SCAN (our DFT code). The gap with vibrations is from one snapshot, so its difference from the gap at rest is noisy. A gap is at Γ. It passes over one filled level for every 20 anions, and up to as many empty ones that are spread over fewer than ten atoms. The optical permittivity is from r²SCAN in VASP.", "check_against_measurements": {"summary": "This method failed its check, against 20 barriers for holes by photoemission on MoS₂ and WS₂ of one or more layers. A change of insulator was 1.31 eV off (root mean square), where 0.5 was allowed and predicting no change gives 1.28. The values were 1.0 eV off, and the worst, one each of TiO₂ and ZnO, 2.5 eV. Three changes of channel on silica were 0.95 eV off, against 0.57. Six conduction edges by internal photoemission were from 0.4 eV too low to 1.4 eV too high. These figures are from before hydrogen was tethered to the anions in the melt. The channel's gap, which the barrier for electrons subtracts, is unchecked, as are the density, the permittivity and the bonds.", "properties": {}}, "caveats": ["By our own rule, a cell is partly crystallised if its cations' strongest Bragg peak is over half a perfect crystal's. Glassy ones have 0.15 to 0.4 of it, and some lie between.", "The hybrid's gaps of these glasses can miss those of real films by about 2 eV either way. Silica's is 9.9 eV against a measured 8.9 (Afanas'ev and Stesmans, 2000)."], "quench_ps": 13.8, "partly_crystallised": false, "density_g_cm3": 8.13, "optical_permittivity_zz": 3.962, "gap_ev": {"r2scan": 4.419, "hse06": 5.488, "dielectric_dependent_pbe0": 6.269, "dielectric_dependent_pbe0_with_vibrations": 5.845}, "cations": {"Hf": {"anions_around": 6.536, "median_bond_angstrom": 2.118}, "Mg": {"anions_around": 4.917, "median_bond_angstrom": 2.057}}, "largest_force_left_ev_angstrom": 0.031, "structure_from_learned_potential": {"lattice_angstrom": [[10.924, 0.0, 0.0], [0.0, 10.924, 0.0], [0.0, 0.0, 10.924]], "sites_fractional": [["Mg", 0.2889, 0.3576, 0.4639], ["O", 0.0291, 0.9065, 0.59], ["O", 0.0142, 0.626, 0.4556], ["Hf", 0.1291, 0.5454, 0.2934], ["Hf", 0.7024, 0.1154, 0.4469], ["Mg", 0.9796, 0.2723, 0.4363], ["O", 0.6054, 0.3536, 0.0997], ["Hf", 0.2764, 0.8831, 0.2464], ["Hf", 0.3244, 0.179, 0.9232], ["O", 0.1466, 0.8962, 0.1149], ["Hf", 0.4064, 0.1723, 0.6362], ["O", 0.4706, 0.5595, 0.2314], ["O", 0.6822, 0.2081, 0.8007], ["Hf", 0.0266, 0.7546, 0.0743], ["Hf", 0.5101, 0.703, 0.1207], ["Hf", 0.4952, 0.6268, 0.8285], ["Mg", 0.9835, 0.8132, 0.7578], ["O", 0.6025, 0.8459, 0.5129], ["Hf", 0.5734, 0.2995, 0.9236], ["O", 0.5966, 0.2609, 0.3453], ["O", 0.1902, 0.4431, 0.1393], ["O", 0.3385, 0.716, 0.5523], ["O", 0.7774, 0.7205, 0.3641], ["Hf", 0.7145, 0.8821, 0.6932], ["O", 0.5422, 0.5679, 0.4735], ["O", 0.5808, 0.7186, 0.6927], ["Hf", 0.2645, 0.8126, 0.9392], ["O", 0.5686, 0.7639, 0.9404], ["O", 0.5248, 0.0943, 0.5199], ["O", 0.0592, 0.1545, 0.5529], ["O", 0.9388, 0.2138, 0.7706], ["O", 0.7388, 0.4523, 0.3423], ["O", 0.4485, 0.2524, 0.7963], ["O", 0.1186, 0.3896, 0.8668], ["Hf", 0.9042, 0.0556, 0.201], ["O", 0.0689, 0.6532, 0.7052], ["O", 0.9536, 0.3814, 0.5967], ["O", 0.3549, 0.2995, 0.2889], ["O", 0.757, 0.1431, 0.1215], ["Hf", 0.3993, 0.6399, 0.3875], ["O", 0.2426, 0.7008, 0.2702], ["O", 0.6937, 0.6283, 0.0913], ["O", 0.1698, 0.2048, 0.0268], ["Mg", 0.0039, 0.285, 0.9625], ["Hf", 0.1772, 0.0066, 0.5086], ["O", 0.2861, 0.1735, 0.4841], ["O", 0.8408, 0.1994, 0.3377], ["Mg", 0.8146, 0.5872, 0.2449], ["O", 0.9905, 0.6566, 0.225], ["Hf", 0.4252, 0.1309, 0.3524], ["O", 0.5528, 0.9622, 0.7342], ["O", 0.8433, 0.7435, 0.5933], ["Hf", 0.7923, 0.5061, 0.9704], ["O", 0.4987, 0.1267, 0.9945], ["O", 0.1041, 0.8952, 0.3689], ["Mg", 0.5062, 0.9467, 0.905], ["O", 0.8232, 0.9553, 0.3433], ["O", 0.5866, 0.0339, 0.301], ["O", 0.0574, 0.1336, 0.2546], ["O", 0.38, 0.3526, 0.9985], ["O", 0.3808, 0.8428, 0.0857], ["O", 0.6395, 0.8536, 0.1483], ["Hf", 0.8018, 0.3414, 0.7207], ["O", 0.7371, 0.494, 0.6027], ["O", 0.4752, 0.7878, 0.2969], ["O", 0.308, 0.0839, 0.2135], ["O", 0.8645, 0.9824, 0.7873], ["O", 0.86, 0.4369, 0.1328], ["Hf", 0.807, 0.1087, 0.9058], ["Hf", 0.4379, 0.8538, 0.6223], ["Hf", 0.106, 0.299, 0.6987], ["Mg", 0.233, 0.5906, 0.6448], ["O", 0.4039, 0.6092, 0.9982], ["O", 0.3345, 0.541, 0.79], ["Hf", 0.9335, 0.5712, 0.6256], ["Mg", 0.9373, 0.0622, 0.6474], ["O", 0.8146, 0.3208, 0.9343], ["Hf", 0.9509, 0.8016, 0.4384], ["O", 0.31, 0.9873, 0.6382], ["Hf", 0.751, 0.797, 0.9969], ["O", 0.8702, 0.5012, 0.7961], ["O", 0.1005, 0.361, 0.3406], ["O", 0.6872, 0.9769, 0.9541], ["Hf", 0.6196, 0.4005, 0.481], ["Mg", 0.6759, 0.6612, 0.5452], ["O", 0.4555, 0.3299, 0.5485], ["Hf", 0.741, 0.3174, 0.2174], ["O", 0.1679, 0.6563, 0.9952], ["O", 0.8912, 0.8856, 0.1009], ["O", 0.6187, 0.4791, 0.8709], ["O", 0.8965, 0.6611, 0.9884], ["O", 0.7802, 0.0132, 0.5743], ["O", 0.3372, 0.9574, 0.4069], ["O", 0.9585, 0.1116, 0.0141], ["Mg", 0.4432, 0.4009, 0.1664], ["O", 0.3737, 0.7885, 0.7964], ["O", 0.2014, 0.4143, 0.6105], ["O", 0.0855, 0.8604, 0.8976], ["Hf", 0.2509, 0.4925, 0.9547], ["Hf", 0.1913, 0.2498, 0.2082], ["Hf", 0.6539, 0.8544, 0.3333], ["O", 0.2373, 0.1833, 0.7545], ["O", 0.2934, 0.9989, 0.9223], ["O", 0.7916, 0.7743, 0.8209], ["Mg", 0.6092, 0.0387, 0.1163], ["O", 0.728, 0.2617, 0.5602], ["O", 0.2672, 0.521, 0.4108], ["Mg", 0.1112, 0.0216, 0.9879]]}, "structure_after_r2scan": {"lattice_angstrom": [[10.802, 0.028, 0.177], [0.028, 10.822, 0.001], [0.177, 0.001, 11.145]], "sites_fractional": [["Mg", 0.2806, 0.3581, 0.4654], ["O", 0.0312, 0.9017, 0.5889], ["O", 0.0107, 0.6291, 0.4528], ["Hf", 0.1265, 0.5471, 0.2999], ["Hf", 0.7041, 0.1095, 0.4479], ["Mg", 0.9738, 0.276, 0.4443], ["O", 0.6108, 0.3546, 0.0992], ["Hf", 0.2705, 0.8877, 0.2478], ["Hf", 0.3267, 0.1818, 0.923], ["O", 0.1418, 0.8988, 0.1174], ["Hf", 0.4038, 0.1797, 0.6371], ["O", 0.4639, 0.5603, 0.2294], ["O", 0.681, 0.2, 0.7934], ["Hf", 0.0254, 0.753, 0.0752], ["Hf", 0.5063, 0.7029, 0.12], ["Hf", 0.4965, 0.6279, 0.8285], ["Mg", 0.9919, 0.8162, 0.7626], ["O", 0.5978, 0.8462, 0.5079], ["Hf", 0.5791, 0.2974, 0.9245], ["O", 0.5978, 0.2612, 0.3455], ["O", 0.1889, 0.4427, 0.1429], ["O", 0.3417, 0.7163, 0.5554], ["O", 0.7733, 0.7169, 0.363], ["Hf", 0.7196, 0.8754, 0.6928], ["O", 0.5444, 0.5688, 0.4613], ["O", 0.5846, 0.716, 0.6905], ["Hf", 0.2689, 0.8132, 0.9428], ["O", 0.5683, 0.7656, 0.9398], ["O", 0.524, 0.0962, 0.5216], ["O", 0.0594, 0.1535, 0.5493], ["O", 0.9296, 0.2115, 0.7575], ["O", 0.7488, 0.4494, 0.3368], ["O", 0.452, 0.2518, 0.7966], ["O", 0.1105, 0.3908, 0.8789], ["Hf", 0.9035, 0.0517, 0.1997], ["O", 0.0661, 0.653, 0.7021], ["O", 0.9553, 0.3853, 0.5979], ["O", 0.3576, 0.302, 0.2921], ["O", 0.7572, 0.14, 0.129], ["Hf", 0.3954, 0.642, 0.3886], ["O", 0.239, 0.7022, 0.2747], ["O", 0.6927, 0.6239, 0.0886], ["O", 0.175, 0.2084, 0.0322], ["Mg", 0.9992, 0.3021, 0.0026], ["Hf", 0.1784, 0.0065, 0.5108], ["O", 0.288, 0.1756, 0.4871], ["O", 0.8427, 0.1954, 0.3371], ["Mg", 0.8136, 0.5883, 0.2398], ["O", 0.989, 0.6523, 0.2219], ["Hf", 0.4265, 0.1328, 0.356], ["O", 0.5558, 0.9585, 0.7341], ["O", 0.8361, 0.7442, 0.5885], ["Hf", 0.7911, 0.5033, 0.9655], ["O", 0.5024, 0.1285, 0.9951], ["O", 0.1005, 0.9018, 0.3678], ["Mg", 0.5131, 0.954, 0.9037], ["O", 0.8246, 0.9494, 0.3424], ["O", 0.5898, 0.0329, 0.3031], ["O", 0.0563, 0.1349, 0.2389], ["O", 0.3847, 0.3538, 0.9997], ["O", 0.3769, 0.8425, 0.0897], ["O", 0.6386, 0.8517, 0.1468], ["Hf", 0.7944, 0.3406, 0.7145], ["O", 0.7333, 0.4949, 0.5989], ["O", 0.4711, 0.7885, 0.2948], ["O", 0.312, 0.0858, 0.2176], ["O", 0.8711, 0.9765, 0.7812], ["O", 0.8739, 0.4187, 0.1153], ["Hf", 0.8149, 0.1093, 0.8948], ["Hf", 0.4389, 0.8553, 0.6256], ["Hf", 0.1009, 0.3043, 0.714], ["Mg", 0.2365, 0.5894, 0.6508], ["O", 0.4026, 0.6113, 0.9975], ["O", 0.3349, 0.5387, 0.7951], ["Hf", 0.9299, 0.5742, 0.6242], ["Mg", 0.9369, 0.061, 0.6418], ["O", 0.796, 0.3156, 0.9276], ["Hf", 0.9469, 0.8078, 0.4389], ["O", 0.3092, 0.9903, 0.6383], ["Hf", 0.7521, 0.7962, 0.994], ["O", 0.8662, 0.4983, 0.7927], ["O", 0.1022, 0.359, 0.347], ["O", 0.6931, 0.9784, 0.9534], ["Hf", 0.622, 0.4011, 0.4763], ["Mg", 0.6734, 0.6631, 0.5361], ["O", 0.4558, 0.3354, 0.5481], ["Hf", 0.742, 0.3123, 0.2165], ["O", 0.1688, 0.6564, 0.9972], ["O", 0.8879, 0.8852, 0.0975], ["O", 0.6174, 0.48, 0.8699], ["O", 0.8988, 0.6589, 0.9885], ["O", 0.7836, 0.0072, 0.571], ["O", 0.3356, 0.9586, 0.4052], ["O", 0.9581, 0.118, 0.0079], ["Mg", 0.4453, 0.4, 0.1655], ["O", 0.373, 0.7864, 0.7961], ["O", 0.204, 0.4112, 0.6201], ["O", 0.0904, 0.8619, 0.9011], ["Hf", 0.2514, 0.4919, 0.9595], ["Hf", 0.1952, 0.2512, 0.211], ["Hf", 0.6489, 0.8502, 0.3299], ["O", 0.2333, 0.1861, 0.7612], ["O", 0.3016, 0.9996, 0.9243], ["O", 0.7954, 0.7692, 0.8204], ["Mg", 0.6098, 0.037, 0.1162], ["O", 0.7324, 0.2609, 0.5536], ["O", 0.2613, 0.5244, 0.4178], ["Mg", 0.1135, 0.0257, 0.9908]]}, "run_times": ["r²SCAN and HSE06 on the channel in our DFT code, 2 runs (3 to 12 atoms): 24 to 45 s each on 16 vCPUs (AMD EPYC, Intel Xeon).", "melt, quench and vibrations of the glass with PET-MAD, 6 runs (108 atoms): 838 to 2,374 s each on 4 vCPUs (AMD EPYC, Intel Xeon).", "r²SCAN relaxation of the glass in our DFT code, 6 runs (108 atoms): 96 to 877 s each on 16 vCPUs (AMD EPYC).", "levels of the glass in our DFT code, once with HSE06 and twice with dielectric-dependent PBE0, 6 runs (108 atoms): 447 to 866 s each on 16 vCPUs (AMD EPYC).", "melt and quench of the film with PET-MAD, 16 runs (139 atoms): 1,595 to 2,445 s each on 4 vCPUs (AMD EPYC).", "relaxation of the sheet on the film with PET-MAD and D3, 16 runs (175 atoms): 423 to 785 s each on 4 vCPUs (AMD EPYC).", "r²SCAN+rVV10 relaxation of the stack in our DFT code, 16 runs (175 atoms): 116 to 274 s each on 16 vCPUs (AMD EPYC, Intel Xeon)."]}